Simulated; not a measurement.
{"formula": "LaRhO3", "space_group": "Pnma", "property": "point defect", "of": {"defect": "O vacancy", "site": ["O", "8d", 0.2004, 0.5493, 0.6951]}, "method": {"name": "HSE06 supercell at one k-point, with the atoms held where r²SCAN left them after a search in PBEsol, and corrected for its size", "program": "VASP 6.6.1, with our DFT code for the band gap and the permittivities, and pydefect 0.10.1 for the correction", "known_error": "Seven anion vacancies' levels were 0.5 eV from measured ones on average."}, "notes": ["Charges from +2 to −2 were calculated, in a supercell of 80 atoms whose images lie 11.0 Å apart. There, at one mean-value k-point, away from Γ, VASP relaxed eleven defect structures with PBEsol, and then, with r²SCAN, the best at each charge that the defect held. A relaxation stops, often at its first step in the second functional, once it is predicted to gain under 4 meV more in the first or 8 meV in the second, and that gain is counted. One that runs out of steps may have up to 50 meV left. The size correction (after Kumagai and Oba) uses a static permittivity of 21 to 22 by axis. Of two sites it is on the one that is lowest at a charge of +2, by 0.30 eV in PBEsol. Its other charges were started only there, and on another site its levels may differ.", "This method has missed carriers that trap themselves on low-spin Co in its oxides, so it may miss one on Rh here, and a level near a band edge may in truth be deeper.", "Each charge's spin was chosen at a k-point that splits degenerate levels, and in PBEsol unless another came close there, so a higher one may be the true one."], "caution": "Some of these results are doubtful; see the notes after them.", "structure": {"cell": {"a": 5.751, "b": 7.904, "c": 5.516}, "sites": [["La", "4c", 0.0616, 0.25, 0.4843], ["Rh", "4a", 0, 0, 0], ["O", "4c", 0.4759, 0.25, 0.5966], ["O", "8d", 0.2004, 0.5493, 0.6951]], "relaxed_in": "r²SCAN", "starting_structure": "a measured one from the Crystallography Open Database"}, "values": {"host_band_gap_eV": 2.13, "stable_charges": [1, 0, -1], "transition_levels": [{"charges": "+1/0", "above_valence_band_eV": 0.11, "below_conduction_band_eV": 2.02}, {"charges": "0/-1", "above_valence_band_eV": 1.2, "below_conduction_band_eV": 0.93}]}, "ground_state": {"method": "r²SCAN", "program": "our DFT code", "energy_above_hull_meV_per_atom": 0, "magnetic_order": "none"}, "notes_on_the_results": {"notes": ["VASP then ran HSE06 on four of the defect's structures and on the perfect cell, with the atoms held. Those are the states that were stable in r²SCAN or might become so, and the hybrid hasn't tested any other charge. The valence-band top is the perfect cell's highest level, moved by r²SCAN's step from its k-point to the true top, and the gap of 2.1 eV is HSE06's by our DFT code.", "As the Fermi level rises through the gap, the defect's charge goes from +1 to 0, then −1. (+1/0) lies 0.11 eV above the valence-band top and 2.02 eV below the conduction-band bottom. (0/−1) lies 1.20 eV above the valence-band top and 0.93 eV below the conduction-band bottom.", "Counting from the valence-band top, the study from r²SCAN's energies, in the same gap, has (+1/0) at 0.56 eV; (0/−1) at 1.44 eV. Not all of that study's levels are settled.", "At a charge of +1, with three unpaired electrons and 73% of the atoms' spin on two Rh, its 2 nearest Rh (at first 2.07 Å away) move about 0.2 Å inwards, and its nearest La (at first 2.40 Å away) moves by under 0.05 Å on average. At a charge of 0, its 2 nearest Rh (at first 2.07 Å away) move about 0.15 Å inwards, and its nearest La (at first 2.40 Å away) moves by under 0.05 Å on average. At a charge of −1, with one unpaired electron and 81% of the atoms' spin on two Rh, its 2 nearest Rh (at first 2.07 Å away) move about 0.25 Å inwards, and its nearest La (at first 2.40 Å away) moves about 0.05 Å inwards.", "At a charge of +1, HSE06 leaves a force of 0.9 eV/Å, net of any in the perfect cell, on an atom, so that state might gain up to some tenths of an eV by relaxing.", "The level (+1/0) lies so near the valence-band top that the charge +1 may not be stable.", "The remaining notes are on the crystal's structure and ground state.", "Learned potentials relaxed some other structures of this formula and put them higher, and DFT didn't calculate them, so one may still be lower.", "In our tests on compounds of Rh, Ir, Pd, Pt or Au with oxygen or a halogen, so narrow a gap in r²SCAN was typically 45 to 65% narrower than HSE06's, which may itself be too wide."]}, "run_times": {"this_property": ["Our DFT code, r²SCAN single point (20 atoms, 36 k-points): 9 s on 4 vCPUs (AMD EPYC).", "Our DFT code, HSE06 single point with band energies (20 atoms, 64 k-points, bands at 1 k-point): 3.4 min on 16 vCPUs (AMD EPYC).", "Our DFT code, r²SCAN single point with band energies (20 atoms, 90 k-points, bands at 4 k-points): 16 s on 4 vCPUs (AMD EPYC).", "Our DFT code, r²SCAN DFPT Γ-point phonons, permittivity and Born charges with their ground state (20 atoms, 96 k-points, further k-points of its own for the field's response): 2.0 min on 16 vCPUs (AMD EPYC).", "pydefect, finite-size charge corrections, 15 runs: 2 to 3 s each on 4 vCPUs, summing to 34 s.", "Its runs, timed or not, include those on the perfect crystal, and the semilocal search for the defect's structures."]}}